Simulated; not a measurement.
{"formula": "Ni4Ir", "space_group": "I4/m", "property": "Raman spectrum", "method": {"name": "harmonic modes at Γ, from force constants by displacements in r²SCAN", "program": "The DFT code, with our own scripts for the modes and their symmetries", "known_error": "In our tests on 8 metals, half of 23 measured Raman lines were met within 2.1%, but three were 13 to 15% off."}, "notes": ["The lines' areas aren't calculated.", "Scattering by magnons is left out.", "The k-points can move a metal's low modes far: in our tests a denser mesh raised one by half in one metal, and made a large imaginary one real in another.", "The values leave out spin–orbit coupling.", "The remaining notes are on the crystal's structure and ground state.", "The magnetic orders were compared without spin–orbit coupling, which is strong on Ir, and can change which is lowest.", "r²SCAN can give a metal moments that are too large, or that the real one lacks, and can choose the wrong order."], "caution": "Some of these results are doubtful; see the notes after them.", "values": {"lines_allowed_by_symmetry": 5, "strongest_line_cm-1": null, "strongest_line_percent_of_area": null, "strongest_line_efficiency_1e-9_per_cm_per_sr": null, "total_efficiency_1e-9_per_cm_per_sr": null, "lines": [{"frequency_cm-1": 192, "symmetry": "Ag", "kinetic_energy_and_motion": "Ni 100%"}, {"frequency_cm-1": 206, "symmetry": "Bg", "kinetic_energy_and_motion": "Ni 100%"}, {"frequency_cm-1": 233, "symmetry": "Eg", "kinetic_energy_and_motion": "Ni 100%"}, {"frequency_cm-1": 248, "symmetry": "Bg", "kinetic_energy_and_motion": "Ni 100%"}, {"frequency_cm-1": 254, "symmetry": "Ag", "kinetic_energy_and_motion": "Ni 100%"}], "optical_modes_by_where_symmetry_allows_them": {"Raman": "2Ag + 2Bg + Eg", "infrared": "Au + 2Eu", "neither Raman nor infrared": "Bu"}}, "structure": {"cell": {"a": 5.645, "c": 3.579}, "sites": [["Ni", "8h", 0.1972, 0.4009, 0], ["Ir", "2a", 0, 0, 0]], "relaxed_in": "r²SCAN", "starting_structure": "a calculated one from the Alexandria database"}, "ground_state": {"method": "r²SCAN", "program": "dft", "energy_above_hull_meV_per_atom": 13, "magnetic_order": "ferromagnetic"}, "notes_on_the_results": {"notes": ["In r²SCAN the crystal has no gap, so any laser would be in resonance.", "A separate calculation of its harmonic spectrum, by frozen waves, found no imaginary mode at its own wavevectors."]}, "run_times": {"this_property": ["r²SCAN finite-difference Γ-point phonons with their ground state (5 atoms, 2,048 k-points, spin-polarised): 12 min on 16 vCPUs (Intel Xeon)."]}}